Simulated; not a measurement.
{"formula": "CuInO2", "space_group": "R-3m", "property": "relaxed structure and ground state", "method": {"name": "LDA", "program": "dft", "in_general": "The crystal is relaxed with density functional theory in a plane-wave PAW code, using LDA, the local density approximation, with spin. DFT starts from a learned potential's guess (PET-MAD or PET-OMat) where that lies near the starting structure, and from the starting structure too where the guess goes far. A few collinear magnetic orders are tried wherever a moment survives, and the relaxation keeps the starting symmetry unless such an order lowers it. All this is at 0 K, for perfectly ordered crystals, without zero-point energy, spin–orbit coupling, a Hubbard U or long-range dispersion forces.", "caveats": ["Its PAW files were made for PBE, and in tests two programs' LDA formation energies typically differed by 0.01 eV per atom, and by 0.02 in oxides."]}, "values": {"volume_Å3_per_atom": 13.2, "density_g_per_cm3": 6.62, "formation_energy_eV_per_atom": -1.341, "band_gap_eV": 0.54, "least_direct_gap_eV": 0.85, "magnetic_order": "none"}, "structure": {"cell": {"a": 3.272, "c": 17.075}, "sites": [["Cu", "3a", 0, 0, 0], ["In", "3b", 0, 0, 0.5], ["O", "6c", 0, 0, 0.1052]], "relaxed_in": "LDA", "starting_structure": "a measured one from the Crystallography Open Database", "before_relaxation": {"space_group": "R-3m", "cell": {"a": 3.292, "c": 17.388}, "sites": [["Cu", "3a", 0, 0, 0], ["In", "3b", 0, 0, 0.5], ["O", "6c", 0, 0, 0.1061]]}}, "measured": ["Measured at an unlisted temperature: a = 3.292 Å and c = 17.388 Å (Shimode et al., Journal of Solid State Chemistry 151, 16, 2000; COD 1521924). The relaxed volume is 3.0% smaller. In the measured cell, the relaxed fractional coordinates put every atom within 0.02 Å of its measured place."], "notes_on_the_results": {"notes": ["Relaxed CuInO₂: space group R-3m, 4 atoms in the primitive cell, 13.20 Å³ per atom, 6.62 g/cm³", "Neighbours: Cu has 2 O at 1.80 Å (180° apart). In has 6 O at 2.16 Å [InO₆ octahedron, angles 82 to 98°]. O has 1 Cu at 1.80 Å and 3 In at 2.16 Å. The shortest Cu–Cu distance is 3.27 Å, In–In 3.27 Å and Cu–In 3.42 Å.", "Formation energy: −1.341 eV per atom, from fcc Cu (space group Fm-3m), tetragonal In (space group I4/mmm) and O₂ molecules.", "Magnetism: no moments. No lower state came from starting with parallel or opposed spins.", "Band gap (LDA): 0.54 eV, indirect, from a point near k = (0.31, 0.31, 1.5) to Γ. The least direct gap is 0.85 eV, at Γ. Here k is in the reciprocal axes of the conventional cell."]}, "run_times": {"this_calculation": ["LDA single point, 4 runs: from 2 s (4 atoms, 256 k-points, light settings) to 8 s (4 atoms, 196 k-points, spin-polarised) on 4 vCPUs, summing to 19 s.", "LDA relaxation (4 atoms, 432 k-points, 5 steps): 9 s on 4 vCPUs (Intel Xeon).", "LDA single point with band energies, 2 runs (4 atoms, 500 k-points): 4 s (bands at 33 k-points) and 5 s (bands at 214 k-points) on 4 vCPUs (Intel Xeon).", "Together these used 2.5 vCPU-minutes."]}}